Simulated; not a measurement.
{"formula": "TiTa3Ga2C2", "space_group": "P3m1", "property": "optical response and colour of a metal", "method": {"name": "r²SCAN", "program": "dft", "known_error": "In our tests on 21 metals, its reflectance near 633 nm missed the measured one by 4 percentage points in the median, but by 19 to 28 in copper, TiN and AuAl₂, and in an earlier test by 38 in VN."}, "notes": ["The spectrum is that of independent particles, without local fields or spin–orbit coupling. The free electrons' damping isn't calculated, but taken as 0.1 eV. The transitions between bands are smeared by 0.1 eV, and their lifetimes, which would smooth peaks and dips, are left out.", "A reflectance is a flat surface's at normal incidence, and the colour is that of its mirror reflection in daylight. They and ε are means over polarisations. The film is free-standing and has that mean ε, and the sunlight is AM1.5G. The sphere is far smaller than the wavelength, and a value for a range is a mean over photon energy.", "The lowest plasmon is taken as the first energy at which ε₁ rises through zero with an ε₂ under 2, or under 5 if that zero is sharp. The strongest peak of energy loss can lie far higher. Over 8 eV ε₁ often grazes zero, so the plasmon can be many eV wide, and another zero could have counted. Its energy hasn't been tested against measurement."], "structure": {"cell": {"a": 3.089, "c": 13.548}, "sites": [["Ti", "1a", 0, 0, 0], ["Ta", "1a", 0, 0, 0.3197], ["Ta", "1b", "1/3", "2/3", 0.5024], ["Ta", "1b", "1/3", "2/3", 0.8233], ["Ga", "1a", 0, 0, 0.6627], ["Ga", "1b", "1/3", "2/3", 0.1581], ["C", "1c", "2/3", "1/3", 0.4108], ["C", "1c", "2/3", "1/3", 0.9164]], "relaxed_in": "r²SCAN", "starting_structure": "a calculated one, made by putting other elements into a structure from the Materials Project or the Crystallography Open Database and relaxing it with the learned potential PET-OMat"}, "values": {"unscreened_plasma_energy_of_free_electrons_eV": 4.0, "least_unscreened_plasma_energy_over_polarisations_eV": 2.77, "polarisation_of_plasmon_and_onset": "across c", "lowest_plasmon_eV": 20.39, "interband_onset_eV": null, "reflectance_percent": {"450 nm": 47, "550 nm": 46, "633 nm": 49, "650 nm": 50}, "permittivity_at_633_nm": {"ε1": 3.7, "ε2": 18}, "interband_ε2": {"0.5 eV": 53, "0.75 eV": 28, "1 eV": 25, "1.25 eV": 28, "1.5 eV": 22, "2 eV": 17, "3 eV": 18, "5 eV": 12}, "colour_CIELAB": {"L*": 74, "a*": 3, "b*": -1, "C*": 3}, "sunlight_absorbed_by_an_opaque_piece_percent": 47, "daylight_through_a_10_nm_film_percent": 27, "width_of_hyperbolic_range_eV": 0.0, "absorption_of_a_small_sphere_in_water_um2_per_um3": {"400 to 700 nm": 12, "700 to 1350 nm": 5.3}, "mean_interband_ε2_from_800_to_2500_nm": 29}, "ground_state": {"method": "r²SCAN", "program": "dft", "energy_above_hull_meV_per_atom": 10, "magnetic_order": "none"}, "notes_on_the_results": {"notes": ["The free electrons' plasma energy is 4.00 eV (4.5 across c and 2.8 along c). The plasmon is given for light polarised across c, where the crystal conducts best. That polarisation's ε₁ first rises through zero at 0.94 eV, but with an ε₂ of 30 that is too damped to count as a plasmon. The lowest zero that is sharp, or has little loss, is the plasmon at 20.39 eV.", "Up to 8 eV, the mean ε₂ of the transitions between bands has a local peak of 13 at 5.7 eV. For light polarised across c, the ε₂ of the transitions between bands is already over 1 at 0.3 eV, the lowest energy that is looked at, so no onset is given. A clear window, in which it stays under 1 just above the plasmon, is looked for only where the plasmon lies under 5 eV.", "The absorption of a small sphere of it in water has no strong, clear peak between 0.5 and 5 eV, but rises to 37 μm² per μm³ by 5 eV. The sphere's plasmon needs ε₁ near −3.5 and a small ε₂.", "From 3.81 eV to 4.36 eV, ε₁ is negative for one polarisation and positive for another, and that is the widest of several such stretches. But to count as hyperbolic it has to be larger in size than ε₂ in both, and no such range is 0.05 eV wide. Within that stretch it comes nearest at 4.20 eV, where ε is −1.8 + 11i across c and 1.8 + 11i along c.", "The remaining notes are on the crystal's structure and ground state.", "The crystal lies 10 meV per atom above another structure of this formula, one from our own calculations in space group Pmc2_1."]}, "run_times": {"this_property": ["r²SCAN single point with independent-particle optics (8 atoms, 784 k-points, 100 bands, k·p interpolation between the k-points): 73 s on 4 vCPUs (AMD EPYC)."]}}